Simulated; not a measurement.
{"formula": "NiPd3Au2", "space_group": "Cmmm", "property": "relaxed structure and formation energy", "method": {"name": "r²SCAN", "program": "dft", "known_error": "On magnetic metals in our tests, it missed measured formation enthalpies by 0.08 eV per atom and volumes by 2% on average. Its competing phases and elements may have used any of our builds. Put on one zero, their energies agreed within 0.13 meV per atom in nine of ten, but about one magnetic run in fifty ended in another state."}, "notes": ["A learned potential took the relaxation's first steps, and DFT finished it. No distortion of lower symmetry was looked for, except any that an order of spins or orbitals brings, so the crystal may be unstable against one.", "The hull is built from a list of measured and predicted phases of these elements, in the same method. Most of those were relaxed by a learned potential and then loosely by DFT, which in a few left the potential's cell as it was.", "In our tests the cohesive energies of 22 transition metals missed by 0.4 eV per atom on average, and a compound carries its elements' errors in proportion.", "The states at the Fermi level are averaged over about 0.1 eV.", "A label such as Pd1 counts that element's sites, in the structure's order.", "The formation energy is relative to ferromagnetic fcc Ni, fcc Pd (ferromagnetic in r²SCAN, unlike the real metal; the moments lower that metal by about 10 meV per Pd atom) and fcc Au.", "Our list of phases has no other structure of this formula, so none was compared.", "r²SCAN can give a metal moments that are too large, or that the real one lacks, and can choose the wrong order."], "caution": "Some of these results are doubtful; see the notes after them.", "structure": {"cell": {"a": 3.997, "b": 12.047, "c": 7.595}, "sites": [["Ni", "4i", 0, 0.1661, 0], ["Pd", "4k", 0, 0, 0.2405], ["Pd", "8n", 0, 0.3289, 0.2286], ["Au", "2b", 0.5, 0, 0], ["Au", "2c", 0.5, 0, 0.5], ["Au", "4j", 0, 0.1675, 0.5]], "relaxed_in": "r²SCAN", "before_relaxation": {"source": "a calculated one from the Alexandria database", "space_group": "Cmmm", "cell": {"a": 4.021, "b": 12.123, "c": 7.721}, "sites": [["Ni", "4i", 0, 0.1676, 0], ["Pd", "4k", 0, 0, 0.2396], ["Pd", "8n", 0, 0.329, 0.2294], ["Au", "2b", 0.5, 0, 0], ["Au", "2c", 0.5, 0, 0.5], ["Au", "4j", 0, 0.1671, 0.5]]}}, "values": {"formation_energy_eV_per_atom": -0.044, "energy_above_hull_meV_per_atom": 35, "cohesive_energy_eV_per_atom": 4.01, "band_gap_eV": 0.0, "states_at_fermi_level_per_eV_per_atom": 0.54, "unenhanced_sommerfeld_coefficient_mJ_per_K2_per_mol_of_atoms": 1.28, "density_g_per_cm3": 14.02, "volume_Å3_per_atom": 15.24, "magnetic_order": "antiferromagnetic", "kind_of_order_is_decided_in_this_method": false, "net_moment_μB_per_formula_unit": 0.0, "formation_energy_with_spin_orbit_eV_per_atom": -0.05, "band_gap_with_spin_orbit_eV": 0.0, "states_at_fermi_level_with_spin_orbit_per_eV_per_atom": 0.57, "dimensions_of_bonding": 3, "is_polar": false, "nearest_neighbours_Å": {"Ni–Pd": 2.62, "Pd–Au": 2.69, "Au–Au": 2.82}, "neighbours": {"Ni": "8 Pd (2 at 2.62, 4 at 2.65 and 2 at 2.71 Å), 2 Au at 2.83 Å and 2 Ni at 2.84 Å [cuboctahedron]", "Pd1": "6 Au (2 at 2.71, 2 at 2.81 and 2 at 2.82 Å), 2 Ni at 2.71 Å and 4 Pd at 2.87 Å [cuboctahedron]", "Pd2": "3 Ni (1 at 2.62 and 2 at 2.65 Å), 5 Au at 2.69 to 2.92 Å and 4 Pd (2 at 2.76 and 2 at 2.87 Å) [cuboctahedron]", "Au1": "8 Pd (4 at 2.69 and 4 at 2.71 Å) and 4 Ni at 2.83 Å [cuboctahedron]", "Au2": "8 Pd (4 at 2.81 and 4 at 2.92 Å) and 4 Au at 2.84 Å [cuboctahedron]", "Au3": "4 Au (2 at 2.82 and 2 at 2.84 Å) and 8 Pd (2 at 2.82, 2 at 2.83 and 4 at 2.87 Å) [cuboctahedron]"}, "lowest_mixture_of_other_formulas": [{"formula": "PdAu", "space_group": "I4_1/amd", "share_of_atoms": 0.667, "formation_energy_eV_per_atom": -0.111, "structure_is_from": "our own calculations"}, {"formula": "NiPd3", "space_group": "P4/mmm", "share_of_atoms": 0.222, "formation_energy_eV_per_atom": -0.023, "structure_is_by_analogy": true}, {"formula": "Ni", "share_of_atoms": 0.111}], "energy_above_that_mixture_meV_per_atom": 35}, "notes_on_the_results": {"notes": ["The values with spin–orbit coupling rest on a further run, with no atom moved and the spins started along c. All the others leave it out. The coupling's change in the states at the Fermi level is only rough, above all near a band's edge, since its tetrahedra aren't corrected for the bands' curvature.", "The magnetic order is undecided, since the lowest states are too close to rank with confidence.", "In its magnetic order, a distortion strains the crystal by up to 0.3% and shifts atoms by up to 0.03 Å, which is averaged out in the structure that is given.", "The search for the ground state has two passes, and its times and messages cover both. That descent is used where it ends clearly lower. The competing phases had no such descent, so a magnetic one may have a lower state too, which would raise the crystal against it.", "The filling of the orbitals can lower the symmetry, and so split sites and k-points that would be equivalent. The space group, polarity and names of k-points here are those of the structure with any slight distortion averaged out. To within 0.01 Å, the relaxed atoms themselves have the space group C2/m."]}, "run_times": {"relaxation_and_ground_state": ["The learned potential PET-OMat, first guess at the structure, which DFT may not use (12 atoms): 12 s on 4 vCPUs (AMD EPYC).", "r²SCAN single point, 4 runs (12 atoms, spin-polarised): from 36 s (48 k-points) to 3.1 min (162 k-points, light settings) on 4 vCPUs, summing to 6.6 min.", "r²SCAN single point, 14 runs (spin-polarised): from 20 s (24 atoms, 81 k-points, light settings) to 2.9 min (48 atoms, 72 k-points, light settings) on 16 vCPUs, summing to 14 min.", "r²SCAN relaxation, 4 runs (spin-polarised): from 2.4 min (12 atoms, 240 k-points, 7 steps) to 7.6 min (24 atoms, 320 k-points, 6 steps) on 16 vCPUs (AMD EPYC), summing to 18 min.", "r²SCAN relaxation (12 atoms, 240 k-points, spin-polarised, 7 steps): 16 min on 4 vCPUs (Intel Xeon).", "r²SCAN single point (12 atoms, 162 k-points, light settings): 28 s on 4 vCPUs (Intel Xeon).", "r²SCAN single point, 5 runs (24 atoms, spin-polarised): from 64 s (150 k-points, light settings) to 2.4 min (320 k-points) on 16 vCPUs (AMD EPYC), summing to 7.0 min.", "r²SCAN relaxation, 2 runs (24 atoms, spin-polarised): 2.2 min (120 k-points, 7 steps) and 4.1 min (320 k-points, 6 steps) on 16 vCPUs (AMD EPYC).", "r²SCAN search for the lowest filling of the orbitals (12 atoms, 48 k-points, spin-polarised): 2.7 min on 4 vCPUs (Intel Xeon).", "r²SCAN relaxation, 2 runs (12 atoms, 240 k-points, spin-polarised, 6 steps): 2.2 to 4.2 min each on 4 vCPUs (Intel Xeon).", "r²SCAN relaxation, 5 runs (spin-polarised): from 89 s (24 atoms, 120 k-points, 6 steps) to 5.2 min (24 atoms, 300 k-points, 4 steps) on 16 vCPUs (Intel Xeon), summing to 15 min.", "r²SCAN single point, 17 runs (light settings): from 19 s (12 atoms, 162 k-points) to 11 min (24 atoms, 120 k-points, spin-polarised) on 4 vCPUs (Intel Xeon), summing to 68 min.", "r²SCAN single point (48 atoms, 60 k-points, spin-polarised, light settings): 7.5 min on 16 vCPUs (Intel Xeon).", "r²SCAN single point with band energies (24 atoms, 300 k-points, bands at 177 k-points, spin-polarised): 4.8 min on 16 vCPUs (Intel Xeon).", "r²SCAN single point with density of states (24 atoms, 54 k-points, 432-point k-mesh for the density of states, spin-polarised): 80 s on 16 vCPUs (Intel Xeon).", "r²SCAN+SOC single point with density of states (24 atoms, 54 k-points, 432-point k-mesh for the density of states): 4.7 min on 16 vCPUs (Intel Xeon).", "Together these used 28 vCPU-hours."]}}